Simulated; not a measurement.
{"fragment": "SiClF2", "formula": "SiClF2", "face": "NiSi(111)", "about": "Part of a network of reactions for the thermal atomic layer deposition of NiSi on itself. The slab was cut from the crystal at rev-vdW-DF2's lattice (a = 5.156, b = 3.364, c = 5.600 Å), and is 8.2 Å thick, with its lowest 57% of atoms held and Ni and Si outermost. In rev-vdW-DF2 it had the lowest surface energy, by only 1 to 3%, of 39 endings of 9 low-index faces that aren't polar, each in its smallest cell, at chemical potentials midway between those of the film's equilibria with its two neighbouring solids. In rev-vdW-DF2's tests of this slab with Cl, CO and an adatom, a finer k-mesh than the energies' moved an energy of adsorption by up to 0.01 eV (0.8%), a wider cell (where the site was the same) by 0.009 eV (0.7%), and more held layers by 0.03 eV (2.3%), where the percentages are of those energies' mean size.", "method": "Plane-wave PAW DFT. rev-vdW-DF2 made the structures and vibrations, from starts that learned potentials proposed, and r²SCAN+rVV10, optB88-vdW and RPBE are single points on those structures. optB88-vdW is close kin to rev-vdW-DF2, so their agreement shows little, and RPBE has no dispersion, so it binds large fragments too weakly. A star marks what is adsorbed. Each fragment is alone in its cell on a clean face, where a film that grows is crowded and rough. Energies are electronic, with no zero-point energy unless they say so. The slab is Ni42Si48, with its lowest 51 atoms held, in a cell of 1.16 nm² by 25 Å, with a dipole correction. Its k-mesh is 2×2 shifted for structures and 3×3 shifted for energies, which are extrapolated from a Gaussian smearing of 0.2 eV. Each energy had a search for lower electronic states. rev-vdW-DF2's also tested for a magnet, and the other methods have spin only where it found one. Free molecules and solids were relaxed in rev-vdW-DF2 too, in cells and meshes of their own, and each method has one cutoff for them and the slab. Atoms count as bonded within 1.22 times the sum of their covalent radii plus 0.1 Å, and hollows of different stacking aren't told apart. Wavenumbers are with the slab held still, so by the reduced mass the stretch of a bond to one of its atoms is too low, by up to about half where that atom is much the lighter.", "search": "The learned potential PET-MAD relaxed 112 starts, which were made by docking it at random sites. It then tried 64 changes to the lowest. Another learned potential relaxed 144 more starts. DFT relaxed 5 of the proposed structures.", "known_errors": ["Against 9 binding energies of H, O and small molecules on Ru, Rh and Ir, derived from measurements, the mean absolute error was 0.33 eV (29% of the mean size) in rev-vdW-DF2, 0.49 (43%) in r²SCAN+rVV10, 0.33 (29%) in optB88-vdW and 0.29 (25%) in RPBE. In rev-vdW-DF2, all of them were too strong. RPBE's error is mostly that of NH₃ and two alkanes, which it binds too weakly or not at all. In rev-vdW-DF2, 7 differences between them of over 0.2 eV (0.61 on average) were 25% off, and 100% had the right sign. So rev-vdW-DF2 missed our pass mark (0.2 eV and 25%, with differences under 50% off and 85% right in sign). Trends between faces are barely tested. No measured case had a halogen, a precursor or a large ligand, or was on Mo or a compound.", "A random 75 early fragments were searched again, about three times as hard and from another seed. In rev-vdW-DF2 that found a state over 0.1 eV lower (3% of a mean formation energy) in 6 of them, by at most 0.8 eV. The larger ones among them had had about 50 to 65 starts on PET-MAD, where later ones have 112."], "first_starts_that_became_something_else_on_PET-MAD": {"SiClF* + F*": 4, "SiF2* + Cl*": 3, "SiCl* + 2 F*": 1}, "formation_energy_eV": {"reaction": "2 HF(g) + SiH4(g) + HCl(g) → SiClF2* + 3.5 H2(g)", "rev-vdW-DF2": -4.28, "r²SCAN+rVV10": -4.59, "optB88-vdW": -4.47, "RPBE": -3.44, "range": "1.15 eV, 27% of their mean size (0.31 eV without RPBE)", "signs": "agree"}, "in_rev-vdW-DF2": {"bonded": "Si to 1 Si", "bonds_to_the_slab_Å": {"Si2–Si(s)": [2.34]}, "own_bonds_Å": {"F1–Si2": 1.6, "Si2–F3": 1.6, "Si2–Cl4": 2.06}, "bader_charge_e": -0.29, "bader_charges_e": {"F1": -0.85, "Si2": 2.16, "F3": -0.86, "Cl4": -0.74}, "work_function_eV": {"clean": 4.92, "with_it": 5.35}, "largest_move_of_a_slab_atom_Å": 0.07, "wavenumbers_cm-1": "22 31 35 106 145 157 220 270 377 530 821 886", "poses_and_their_eV_above_it_on_the_structures_mesh": [["Si to 1 Si", 0.0], ["Si to 1 Si", 0.03], ["Si to 1 Ni and 1 Si; Cl to 1 Si", 0.07]], "structure_Å": "F1 0.00 0.00 3.16; Si2 -1.33 0.20 2.31; F3 -2.36 -0.92 2.81; Cl4 -2.14 2.02 2.86; Si(s) -0.85 0.08 0.02"}, "run_times": ["a search for a fragment's poses with the learned potential PET-MAD (94 atoms): 602 s on 16 vCPUs (AMD EPYC).", "relaxations with a learned potential, and not DFT (94 atoms): 22 s on one shared H100.", "rev-vdW-DF2 relaxation of a slab, 6 runs (90 to 94 atoms): 40 to 137 s each on 16 vCPUs (AMD EPYC).", "rev-vdW-DF2 single point on a slab, with a search for lower electronic states, 3 runs (90 to 94 atoms): 27 to 378 s each on 16 vCPUs (AMD EPYC).", "r²SCAN+rVV10 single point on a slab, with a search for lower electronic states, 2 runs (90 to 94 atoms): 126 to 216 s each on 16 vCPUs (AMD EPYC).", "optB88-vdW single point on a slab, with a search for lower electronic states, 2 runs (90 to 94 atoms): 44 to 81 s each on 16 vCPUs (AMD EPYC).", "RPBE single point on a slab, with a search for lower electronic states, 2 runs (90 to 94 atoms): 29 to 119 s each on 16 vCPUs (AMD EPYC, Intel Xeon).", "rev-vdW-DF2 force constants of an adsorbate by finite differences in the DFT code (94 atoms): 547 s on 16 vCPUs (AMD EPYC)."]}